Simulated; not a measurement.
{"formula": "MoCo3Ga2", "space_group": "P4/mmm", "property": "electric field gradients and quadrupole couplings", "method": {"name": "r²SCAN", "program": "dft", "known_error": "In our tests on 74 crystals, none a known magnet or with a U, 83 quadrupole couplings lay typically 10% from the measured ones, but small ones can be far off, and in four salts with nearly degenerate d orbitals Fe's Mössbauer splittings were mostly 1.6 to 3 times too large."}, "notes": ["The gradients are for atoms at rest. Vzz is the tensor's principal value of largest size. A coupling is the size of eQVzz/h, for the isotope's tabulated quadrupole moment Q (Stone, IAEA, INDC(NDS)-0833, 2021). A site's number counts its element's sites in the structure's order.", "The gradients are those of the magnetic state, whose order, uneven filling of the orbitals or slight distortion can give a site a gradient or an asymmetry that the structure's symmetry forbids. Where it makes a site's atoms differ, the largest is given. An NQR line leaves out the hyperfine field of that order, which would split it.", "The remaining notes are on the crystal's structure and ground state.", "r²SCAN puts the magnetic metals Cr, Fe and Co too low in energy beside many of their compounds, so one that has been made can seem unstable, most of all where that element is among its competing phases.", "r²SCAN can give a metal moments that are too large, or that the real one lacks, and can choose the wrong order."], "caution": "Some of these results are doubtful; see the notes after them.", "structure": {"cell": {"a": 2.783, "c": 9.476}, "sites": [["Mo", "1a", 0, 0, 0], ["Co", "1d", 0.5, 0.5, 0.5], ["Co", "2h", 0.5, 0.5, 0.1813], ["Ga", "2g", 0, 0, 0.3425]], "relaxed_in": "r²SCAN", "starting_structure": "a calculated one from the Alexandria database"}, "values": {"sites": {"Mo": {"Vzz_1e21_V_per_m2": 4.46, "asymmetry": 0.0, "isotope": "95Mo", "quadrupole_coupling_size_MHz": 2.37, "highest_NQR_line_MHz": 0.712}, "Co1": {"Vzz_1e21_V_per_m2": 2.7, "asymmetry": 0.0, "isotope": "59Co", "quadrupole_coupling_size_MHz": 27.4, "highest_NQR_line_MHz": 5.88}, "Co2": {"Vzz_1e21_V_per_m2": 0.69, "asymmetry": 0.0, "isotope": "59Co", "quadrupole_coupling_size_MHz": 6.97, "highest_NQR_line_MHz": 1.49}, "Ga": {"Vzz_1e21_V_per_m2": -1.56, "asymmetry": 0.0, "Vzz_axis": "along c", "isotope": "69Ga", "quadrupole_coupling_size_MHz": 6.45, "highest_NQR_line_MHz": 3.22}}}, "ground_state": {"method": "r²SCAN", "program": "dft", "energy_above_hull_meV_per_atom": 49, "magnetic_order": "antiferromagnetic"}, "notes_on_the_results": {"notes": ["By Löwdin's projections, Ga's p orbital along the axis of Vzz holds 0.91 electrons, and the two across it 0.82 each on average. These counts move charge from anions to cations, so they compare only between sites with like neighbours, and to about 0.03 electron. In our tests an imbalance of under 0.2 electron followed the gradient poorly.", "At Mo, Co1 and Co2, a coarser mesh of k-points may change the gradient by up to a quarter, or by 0.04 × 10²¹ V/m² where it is small."]}, "run_times": {"this_property": ["r²SCAN single point with electric field gradients, 2 runs (12 atoms, spin-polarised): 20 s (675 k-points) and 40 s (1,600 k-points) on 16 vCPUs (AMD EPYC).", "r²SCAN single point (12 atoms, 784 k-points, spin-polarised): 31 s on 16 vCPUs (AMD EPYC).", "Together these used 24 vCPU-minutes."]}}